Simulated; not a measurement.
{"layers_of": "I", "formula": "I", "series": "Only the coverage changes.", "face": "Ru(0001)", "about": "Part of a network of reactions for the thermal atomic layer deposition of Ru on itself. The slab was cut from the crystal at rev-vdW-DF2's lattice (a = 2.711, c = 4.276 Å), and is 6.4 Å thick, with its lowest 50% of atoms held. In rev-vdW-DF2's tests of this slab with Cl, CO and an adatom, a finer k-mesh than the energies' moved an energy of adsorption by up to 0.01 eV (0.5%), a wider cell (where the site was the same) by 0.01 eV (0.6%), and more held layers by 0.07 eV (3.3%), where the percentages are of those energies' mean size.", "method": "Plane-wave PAW DFT in our DFT code. rev-vdW-DF2 made the structures and vibrations, from starts that learned potentials proposed, and r²SCAN+rVV10, optB88-vdW and RPBE are single points on those structures. optB88-vdW is close kin to rev-vdW-DF2, so their agreement shows little. RPBE has no dispersion, so it binds large fragments too weakly, to the slab and to each other. A star marks what is adsorbed. Energies are electronic, with no zero-point energy unless they say so. PET-MAD ran with D3 dispersion. The slab is Ru64, with its lowest 32 atoms held, in a cell of 1.02 nm² by 22.5 Å, with a dipole correction. Its k-mesh is 2×2 shifted for structures and 3×3 shifted for energies, which are extrapolated from a Gaussian smearing of 0.2 eV. Each energy had a search for lower electronic states. rev-vdW-DF2's also tested for a magnet, and the other methods have spin only where it found one. Each layer is the lowest that was found with every copy whole and touching the slab, and with no atom of the slab over about 1.8 Å from its site. It has to repeat with the cell, so an order that doesn't fit is missed. Copies may not come within bonding distance, of about 1.25 single bonds, except by metal, Si or B atoms, or as bare P. Nothing here tests a layer against breaking up, or against a compound of the film.", "known_errors": ["Against 9 binding energies of H, O and small molecules on Ru, Rh and Ir, derived from measurements, the mean absolute error was 0.33 eV (29% of the mean size) in rev-vdW-DF2, 0.49 (43%) in r²SCAN+rVV10, 0.33 (29%) in optB88-vdW and 0.29 (25%) in RPBE. In rev-vdW-DF2, all of them were too strong. RPBE's error is mostly that of NH₃ and two alkanes, which it binds too weakly or not at all. In rev-vdW-DF2, 7 differences between them of over 0.2 eV (0.61 on average) were 25% off, and 100% had the right sign. So rev-vdW-DF2 missed our pass mark (0.2 eV and 25%, with differences under 50% off and 85% right in sign). Trends between faces are barely tested. No measured case had a halogen, a precursor or a large ligand, or was on Mo or a compound.", "Against the 7 densest layers seen in vacuum on Ru and Rh, the mean absolute error was 0.10 of a layer (17% of the mean size) in rev-vdW-DF2, 0.14 (23%) in r²SCAN+rVV10, 0.10 (17%) in optB88-vdW and 0.08 (14%) in RPBE. Ours end where one more molecule binds by under 30 kT, partly at assumed temperatures, and Cl's and Br's were 56% and 31% too dense in rev-vdW-DF2, though slow sticking may limit the measured ones. Against 2 measured falls of binding with coverage on Ru, the mean absolute error was 0.18 eV (41% of the mean size) in rev-vdW-DF2, 0.15 (34%) in r²SCAN+rVV10, 0.18 (40%) in optB88-vdW and 0.07 (16%) in RPBE. So rev-vdW-DF2 met our pass mark (20% in the layers, and 0.2 eV and 50% in the falls). No measured case was of a large ligand, or on Mo or a compound.", "For 42 random fragments and faces, a search twice as long from another seed differed by 0.010 eV a copy on average over 216 counts (4% of their mean change with coverage), and 0.24 at worst, where no atom of the slab had moved by over 0.8 Å. Where one had, it was 0.037 eV a copy on average over 69 counts (11% of their mean change with coverage), and 0.23 at worst.", "In 54 random cases with no spin in the narrower cells, VASP's r²SCAN+rVV10 gave the changes in a copy's mean energy with coverage within 0.011 eV of this program's on average (2.4% of their mean size), and 0.05 eV at worst."], "search": "At each count the learned potential PET-MAD began 64 to 80 relaxations, of ordered and random arrangements and of changes to the lowest. Another learned potential also ranked the lowest, with short anneals. DFT relaxed up to 4 of each count, and a lower one may exist.", "reaction": "½ I2(g) → I*", "how_to_read": "A further copy's energy is the mean for those added since the row before. Structures have z from the clean slab's highest atom. Only the last listed copy vibrates, with everything else still, and it needn't be a typical one.", "clean_face_in_rev-vdW-DF2": {"sides_Å": [[10.84, 0.0], [-5.42, 9.39]], "repeats_of_its_smallest_cell": 16, "work_function_eV": 5.3, "highest_atoms_Å": "Ru 0.01 1.56 -2.06; Ru -1.35 3.91 -2.06; Ru -2.70 6.26 -2.06; Ru -4.06 8.60 -2.06; Ru 2.72 1.56 -2.06; Ru 1.36 3.91 -2.06; Ru 0.01 6.26 -2.06; Ru -1.35 8.60 -2.06; Ru 5.43 1.56 -2.06; Ru 4.07 3.91 -2.06; Ru 2.72 6.26 -2.06; Ru 1.36 8.60 -2.06; Ru 8.14 1.56 -2.06; Ru 6.78 3.91 -2.06; Ru 5.43 6.26 -2.06; Ru 4.07 8.60 -2.06; Ru 1.36 0.78 0.00; Ru 0.00 3.13 0.00; Ru -1.35 5.48 0.00; Ru -2.71 7.82 0.00; Ru 4.07 0.78 0.00; Ru 2.71 3.13 0.00; Ru 1.36 5.48 0.00; Ru 0.00 7.82 0.00; Ru 6.78 0.78 0.00; Ru 5.42 3.13 0.00; Ru 4.07 5.48 0.00; Ru 2.71 7.82 0.00; Ru 9.49 0.78 0.00; Ru 8.13 3.13 0.00; Ru 6.78 5.48 0.00; Ru 5.42 7.82 0.00"}, "layers": [{"copies": 1, "per_nm²": 1.0, "each_further_copy_eV": {"rev-vdW-DF2": -2.58, "r²SCAN+rVV10": -2.86, "optB88-vdW": -2.51, "RPBE": -1.98, "range": "0.88 eV, 35% of their mean size (0.35 eV without RPBE)", "signs": "agree"}, "in_rev-vdW-DF2": {"copies_by_their_bonds": {"I to 3 Ru": 1}, "bonds_to_the_slab_Å": {"I–Ru": "2.72 to 2.73"}, "mean_bader_charge_e": -0.13, "work_function_eV": 4.94, "largest_move_of_a_slab_atom_Å": 0.04, "the_last_copy's_wavenumbers_cm-1": "68 69 133", "structure_Å": "I 2.71 0.00 2.23"}}, {"copies": 2, "per_nm²": 2.0, "each_further_copy_eV": {"rev-vdW-DF2": -2.58, "r²SCAN+rVV10": -2.86, "optB88-vdW": -2.51, "RPBE": -1.96, "range": "0.90 eV, 36% of their mean size (0.35 eV without RPBE)", "signs": "agree"}, "mean_of_all_copies_eV": {"rev-vdW-DF2": -2.58, "r²SCAN+rVV10": -2.86, "optB88-vdW": -2.51, "RPBE": -1.97}, "in_rev-vdW-DF2": {"copies_by_their_bonds": {"I to 3 Ru": 2}, "bonds_to_the_slab_Å": {"I–Ru": "2.73"}, "to_the_nearest_other_copy_Å": "4.70", "mean_bader_charge_e": -0.14, "work_function_eV": 4.67, "largest_move_of_a_slab_atom_Å": 0.04, "the_last_copy's_wavenumbers_cm-1": "67 69 132", "structure_Å": "I 6.78 2.35 2.23; I 1.35 7.04 2.23"}}, {"copies": 3, "per_nm²": 2.9, "each_further_copy_eV": {"rev-vdW-DF2": -2.58, "r²SCAN+rVV10": -2.86, "optB88-vdW": -2.51, "RPBE": -1.93, "range": "0.93 eV, 38% of their mean size (0.35 eV without RPBE)", "signs": "agree"}, "mean_of_all_copies_eV": {"rev-vdW-DF2": -2.58, "r²SCAN+rVV10": -2.86, "optB88-vdW": -2.51, "RPBE": -1.95}, "in_rev-vdW-DF2": {"copies_by_their_bonds": {"I to 3 Ru": 3}, "bonds_to_the_slab_Å": {"I–Ru": "2.72 to 2.74"}, "to_the_nearest_other_copy_Å": "4.68 to 4.69", "mean_bader_charge_e": -0.16, "work_function_eV": 4.46, "largest_move_of_a_slab_atom_Å": 0.03, "the_last_copy's_wavenumbers_cm-1": "67 69 131", "structure_Å": "I -1.36 7.05 2.24; I 5.42 9.39 2.24; I 5.43 4.69 2.24"}}, {"copies": 4, "per_nm²": 3.9, "each_further_copy_eV": {"rev-vdW-DF2": -2.53, "r²SCAN+rVV10": -2.81, "optB88-vdW": -2.46, "RPBE": -1.81, "range": "1.00 eV, 42% of their mean size (0.35 eV without RPBE)", "signs": "agree"}, "mean_of_all_copies_eV": {"rev-vdW-DF2": -2.57, "r²SCAN+rVV10": -2.85, "optB88-vdW": -2.5, "RPBE": -1.92}, "in_rev-vdW-DF2": {"copies_by_their_bonds": {"I to 3 Ru": 4}, "bonds_to_the_slab_Å": {"I–Ru": "2.71 to 2.76"}, "to_the_nearest_other_copy_Å": "4.18 to 4.19", "mean_bader_charge_e": -0.17, "work_function_eV": 4.36, "largest_move_of_a_slab_atom_Å": 0.03, "the_last_copy's_wavenumbers_cm-1": "65 74 130", "structure_Å": "I 5.39 9.42 2.24; I -2.71 6.26 2.26; I 6.76 2.31 2.24; I 1.40 7.05 2.24"}}, {"copies": 5, "per_nm²": 4.9, "each_further_copy_eV": {"rev-vdW-DF2": -2.1, "r²SCAN+rVV10": -2.35, "optB88-vdW": -2.06, "RPBE": -1.39, "range": "0.96 eV, 49% of their mean size (0.29 eV without RPBE)", "signs": "agree"}, "mean_of_all_copies_eV": {"rev-vdW-DF2": -2.47, "r²SCAN+rVV10": -2.75, "optB88-vdW": -2.41, "RPBE": -1.81}, "in_rev-vdW-DF2": {"copies_by_their_bonds": {"I to 3 Ru": 4, "I to 2 Ru": 1}, "bonds_to_the_slab_Å": {"I–Ru": "2.71 to 2.81"}, "to_the_nearest_other_copy_Å": "3.99 to 4.10", "mean_bader_charge_e": -0.18, "work_function_eV": 4.36, "largest_move_of_a_slab_atom_Å": 0.03, "the_last_copy_is_bonded": "I to 3 Ru", "the_last_copy's_wavenumbers_cm-1": "68 73 130", "structure_Å": "I 8.13 1.52 2.25; I 1.99 6.67 2.35; I 1.35 2.39 2.24; I -1.47 8.66 2.26; I 5.50 4.67 2.24"}}, {"copies": 6, "per_nm²": 5.9, "each_further_copy_eV": {"rev-vdW-DF2": -1.54, "r²SCAN+rVV10": -1.7, "optB88-vdW": -1.53, "RPBE": -0.75, "range": "0.95 eV, 69% of their mean size (0.17 eV without RPBE)", "signs": "agree"}, "mean_of_all_copies_eV": {"rev-vdW-DF2": -2.32, "r²SCAN+rVV10": -2.57, "optB88-vdW": -2.26, "RPBE": -1.64}, "in_rev-vdW-DF2": {"copies_by_their_bonds": {"I to 3 Ru": 6}, "bonds_to_the_slab_Å": {"I–Ru": "2.67 to 3.03"}, "to_the_nearest_other_copy_Å": "3.90 to 3.91", "mean_bader_charge_e": -0.18, "work_function_eV": 4.43, "largest_move_of_a_slab_atom_Å": 0.04, "the_last_copy's_wavenumbers_cm-1": "60 76 128", "structure_Å": "I 4.47 8.73 2.32; I -2.80 5.85 2.32; I 7.05 2.08 2.29; I 3.78 4.19 2.31; I 2.81 0.37 2.30; I 0.99 6.94 2.30"}}, {"copies": 7, "per_nm²": 6.9, "each_further_copy_eV": {"rev-vdW-DF2": -1.51, "r²SCAN+rVV10": -1.7, "optB88-vdW": -1.51, "RPBE": -0.71, "range": "0.99 eV, 73% of their mean size (0.19 eV without RPBE)", "signs": "agree"}, "mean_of_all_copies_eV": {"rev-vdW-DF2": -2.2, "r²SCAN+rVV10": -2.45, "optB88-vdW": -2.16, "RPBE": -1.5}, "in_rev-vdW-DF2": {"copies_by_their_bonds": {"I to 3 Ru": 6, "I to 1 Ru": 1}, "bonds_to_the_slab_Å": {"I–Ru": "2.66 to 3.01"}, "to_the_nearest_other_copy_Å": "3.85 to 3.99", "mean_bader_charge_e": -0.19, "work_function_eV": 4.61, "largest_move_of_a_slab_atom_Å": 0.04, "the_last_copy_is_bonded": "I to 1 Ru", "the_last_copy's_wavenumbers_cm-1": "61 62 114", "structure_Å": "I 4.48 8.67 2.31; I -2.86 5.88 2.31; I 7.01 2.05 2.28; I 3.83 4.22 2.30; I 2.86 0.35 2.29; I 1.00 7.00 2.28; I 0.01 3.14 2.70"}}, {"copies": 8, "per_nm²": 7.9, "each_further_copy_eV": {"rev-vdW-DF2": 0.39, "r²SCAN+rVV10": 0.55, "optB88-vdW": 0.45, "RPBE": 1.21, "range": "0.82 eV, 126% of their mean size (0.16 eV without RPBE)", "signs": "agree"}, "mean_of_all_copies_eV": {"rev-vdW-DF2": -1.88, "r²SCAN+rVV10": -2.07, "optB88-vdW": -1.83, "RPBE": -1.16}, "in_rev-vdW-DF2": {"copies_by_their_bonds": {"I to 1 Ru": 4, "I to 3 Ru": 4}, "bonds_to_the_slab_Å": {"I–Ru": "2.69 to 2.73"}, "to_the_nearest_other_copy_Å": "3.50 to 3.51", "mean_bader_charge_e": -0.15, "work_function_eV": 4.9, "largest_move_of_a_slab_atom_Å": 0.04, "the_last_copy_is_bonded": "I to 3 Ru", "the_last_copy's_wavenumbers_cm-1": "90 100 148", "structure_Å": "I -0.54 2.83 2.69; I 3.53 5.17 2.69; I 6.23 0.48 2.69; I -3.25 7.52 2.69; I 6.76 3.91 2.18; I 4.05 8.60 2.18; I 2.69 1.56 2.18; I -0.02 6.25 2.18"}}, {"copies": 9, "per_nm²": 8.8, "each_further_copy_eV": {"rev-vdW-DF2": 0.24, "r²SCAN+rVV10": 0.2, "optB88-vdW": 0.32, "RPBE": 1.24, "range": "1.04 eV, 208% of their mean size (0.12 eV without RPBE)", "signs": "agree"}, "mean_of_all_copies_eV": {"rev-vdW-DF2": -1.64, "r²SCAN+rVV10": -1.82, "optB88-vdW": -1.59, "RPBE": -0.9}, "in_rev-vdW-DF2": {"copies_by_their_bonds": {"I to 2 Ru": 6, "I to 3 Ru": 2, "I to 1 Ru": 1}, "bonds_to_the_slab_Å": {"I–Ru": "2.64 to 2.90"}, "to_the_nearest_other_copy_Å": "3.57 to 3.64", "mean_bader_charge_e": -0.15, "work_function_eV": 4.56, "largest_move_of_a_slab_atom_Å": 0.18, "the_last_copy_is_bonded": "I to 3 Ru", "the_last_copy's_wavenumbers_cm-1": "105 105 129", "structure_Å": "I 3.14 5.48 2.42; I 4.96 2.35 2.44; I 8.60 2.33 2.42; I 4.96 8.62 2.42; I -2.26 8.62 2.44; I -0.43 5.47 2.42; I 1.34 8.61 2.22; I 6.78 5.48 2.81; I 1.36 2.34 2.19"}}], "denser_layers": "With 10 copies PET-MAD's relaxations left no such layer: a copy rose out of contact with the slab (34 starts); two copies came within bonding distance (30 starts). DFT didn't try that count. So the last row is where the search ended, and a real layer may saturate before or after it.", "whether_the_methods_agree_on_further_copies": {"margin_eV": 0.05, "on_each_member's_sign": {"agree": 9, "disagree": 0}, "on_each_pair's_order": {"agree": 28, "disagree": 0, "too_close_to_tell": 8}}, "run_times": ["a search for a fragment's layers with the learned potential PET-MAD (74 atoms): 681 s on 16 vCPUs (AMD EPYC).", "anneals by molecular dynamics, and relaxations with a learned potential, and not DFT, 9 runs (65 to 73 atoms): 97 to 133 s each on one shared H100.", "relaxations with a learned potential, and not DFT, 9 runs (65 to 73 atoms): 1 to 2 s each on one shared H100.", "rev-vdW-DF2 relaxation of a slab in our DFT code, 36 runs (64 to 73 atoms): 27 to 96 s each on 16 vCPUs (AMD EPYC).", "rev-vdW-DF2 single point on a slab in our DFT code, with a search for lower electronic states, 11 runs (64 to 73 atoms): 16 to 310 s each on 16 vCPUs (AMD EPYC).", "r²SCAN+rVV10 single point on a slab in our DFT code, with a search for lower electronic states, 10 runs (64 to 73 atoms): 85 to 165 s each on 16 vCPUs (AMD EPYC).", "optB88-vdW single point on a slab in our DFT code, with a search for lower electronic states, 10 runs (64 to 73 atoms): 32 to 61 s each on 16 vCPUs (AMD EPYC).", "RPBE single point on a slab in our DFT code, with a search for lower electronic states, 10 runs (64 to 73 atoms): 24 to 47 s each on 16 vCPUs (AMD EPYC).", "rev-vdW-DF2 force constants of an adsorbate by finite differences in our DFT code, 9 runs (65 to 73 atoms): 67 to 97 s each on 16 vCPUs (AMD EPYC)."]}